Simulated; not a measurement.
{"formula": "AgBiO3", "space_group": "Cmmm", "property": "band gap", "method": {"name": "HSE06, without phonons or spin–orbit coupling", "program": "dft", "known_error": "In our tests HSE06 left no gap in two magnets that are measured to have one of about 1 eV or more."}, "notes": ["The calculation keeps the crystal's symmetry, so it could miss a gap that needs orbitals or charges to order, or atoms to pair.", "The remaining notes are on the crystal's structure and ground state.", "Without a U, r²SCAN can turn an insulating oxide or halide with moments into a metal.", "r²SCAN can give a metal moments that are too large, or that the real one lacks, and can choose the wrong order."], "caution": "The crystal's structure or ground state is in some doubt; see the notes after the results.", "values": {"band_gap_eV": 0.0, "sizes_of_the_largest_moments_within_atomic_spheres_μB": {"Ag": 0.29, "O": 0.2}}, "measured": ["Measured on AgBiO3 (R-3): band gap 0.87 eV (powder, UV-vis spectra).", "Measured on AgBiO3 (R-3): optical gap 0.8 eV (diffuse reflectance).", "Measured on AgBiO3 (R-3): optical gap 0.87 eV (diffuse reflectance)."], "structure": {"cell": {"a": 7.936, "b": 10.78, "c": 3.48}, "sites": [["Ag", "2a", 0, 0, 0], ["Ag", "2b", 0.5, 0, 0], ["Bi", "4f", 0.25, 0.25, 0.5], ["O", "4j", 0, 0.1441, 0.5], ["O", "8p", 0.1784, 0.3664, 0]], "relaxed_in": "r²SCAN", "starting_structure": "a calculated one from the Materials Project"}, "ground_state": {"method": "r²SCAN", "program": "dft", "energy_above_hull_meV_per_atom": 67, "band_gap_eV": 0.0, "band_gap_with_spin_orbit_eV": 0.0, "magnetic_order": "antiferromagnetic", "kind_of_order_is_decided_in_this_method": false}, "notes_on_the_results": {"notes": ["The remaining notes are on the crystal's structure and ground state.", "Started from a learned potential's guess instead, DFT relaxes the crystal into another form, with space group Cmmm and 14.73 Å³ per atom, which is 4 meV per atom lower.", "Another structure of this formula, a measured one (COD 1509237) in space group R-3, lies 6 meV per atom below the crystal.", "The magnetic order is undecided, since the lowest states are too close to rank with confidence."]}, "run_times": {"this_property": ["HSE06 single point with band energies (20 atoms, 48 k-points, bands at 4 k-points, spin-polarised): 2.2 min on 16 vCPUs (Intel Xeon).", "PBEsol+U single point (20 atoms, 12 k-points, spin-polarised): 16 s on 4 vCPUs (Intel Xeon).", "HSE06 single point (20 atoms, 48 k-points, spin-polarised): 33 s on 16 vCPUs (AMD EPYC).", "Together these used 46 vCPU-minutes."]}}